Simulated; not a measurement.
{"formula": "CoPd4Ag", "space_group": "P4/mmm", "property": "magnetic ground state among collinear orders", "method": {"name": "r²SCAN", "program": "dft", "known_error": "On metals of V to Ni other than oxides and halides in our tests, it told rightly whether a magnet has a net moment or is an antiferromagnet in 82 of 96, made strong magnets' net moments 14% too large on average, and gave moments to 13 of 22 that have no magnetic order. Its competing phases and elements may have used any of our builds. Put on one zero, their energies agreed within 0.13 meV per atom in nine of ten, but about one magnetic run in fifty ended in another state."}, "notes": ["The moments are spins alone, and a site's is that within a sphere whose radius is about 0.4 of its atom's shortest bond.", "A label such as Pd1 counts that element's sites, in the structure's order.", "r²SCAN puts the magnetic metals Cr, Fe and Co too low in energy beside many of their compounds, so one that has been made can seem unstable, most of all where that element is among its competing phases.", "Plain r²SCAN's moments in the antiferromagnetic metals that we tested were about right where the measured ones are large, but 1 to 2 μB too high where those are about 2 μB or less. Plain r²SCAN also gives moments, small or large, to many metals that have no magnetic order."], "caution": "Some of these results are doubtful; see the notes after them.", "values": {"magnetic_order": "antiferromagnetic", "kind_of_order_is_decided_in_this_method": false, "net_moment_μB_per_formula_unit": 0.0, "site_moments_μB": {"Co": [2.29, -2.29], "Pd1": [0.05, -0.05], "Pd2": [0.31, -0.31]}, "list_of_orders": [{"order": "parallel spins", "energy_meV_per_magnetic_atom": 0}, {"order": "the ground state's order (spins opposed in none of the Co–Co pairs at 2.74 Å, none at 3.87 Å and all at 11.80 Å)", "energy_meV_per_magnetic_atom": 4.1}, {"order": "spins opposed in 1/4 of the Co–Co pairs at 2.74 Å, half at 3.87 Å and none at 11.80 Å", "energy_meV_per_magnetic_atom": 57}, {"order": "spins opposed in 1/4 of the Co–Co pairs at 2.74 Å, half at 3.87 Å and all at 11.80 Å", "energy_meV_per_magnetic_atom": 60}, {"order": "spins opposed in all of the Co–Co pairs at 2.74 Å, none at 3.87 Å and all at 11.80 Å", "energy_meV_per_magnetic_atom": 94}]}, "structure": {"cell": {"a": 2.741, "c": 11.76}, "sites": [["Co", "1a", 0, 0, 0], ["Pd", "2g", 0, 0, 0.3221], ["Pd", "2h", 0.5, 0.5, 0.1495], ["Ag", "1d", 0.5, 0.5, 0.5]], "relaxed_in": "r²SCAN", "starting_structure": "a calculated one from the Alexandria database"}, "ground_state": {"method": "r²SCAN", "program": "dft", "energy_above_hull_meV_per_atom": 13}, "notes_on_the_results": {"notes": ["By their coarse meshes of k-points, the list's energies can be several meV off.", "The magnetic order is undecided, since the lowest states are too close to rank with confidence. One of them has a net moment of 2.8 μB per formula unit, and the values are for another. Spins are parallel out to 11.63 Å, and opposed in all of the Co–Co pairs at 11.76 Å and in all at 12.08 Å. The spins form alternating (001) layers, 11.8 Å apart.", "This is the lowest state found from 11 collinear starts. The list's distances and energies, per Co, are from rougher runs with fewer k-points, on the structure relaxed from parallel spins. With the two compared states relaxed and with the full k-points, this state lies 1.9 meV per Co below parallel spins. The list leaves out further states, from +88 up."]}}